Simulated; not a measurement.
{"formula": "Ba2AgZn3Al4", "space_group": "P-4m2", "property": "Bader charges", "method": {"name": "r²SCAN, with Bader's analysis of the density", "program": "our DFT code", "known_error": "In our tests on over 100 crystals, our DFT code's and VASP's mean charges of an element differed by 0.01 e in the median, and by about 0.3 e at most, in perchlorates, where our DFT code's match a calculation with all the electrons."}, "notes": ["Sites are numbered by element in the order of the structure's list, and are given only where an element's atoms differ by 0.05 e or more.", "A Bader charge is not an oxidation state: in a salt it's usually smaller, and in an alloy it also counts how the atoms share the space.", "Our own script averages the atoms' charges, and gives any maximum of the density on a bond between two like atoms of a non-metal or metalloid to those atoms.", "Electrons between the atoms, as in an electride, count as an atom's unless the density has a maximum there."], "structure": {"cell": {"a": 4.535, "c": 11.092}, "sites": [["Ba", "2g", 0, 0.5, 0.2498], ["Ag", "1a", 0, 0, 0], ["Zn", "1b", 0.5, 0.5, 0], ["Zn", "2g", 0, 0.5, 0.629], ["Al", "1c", 0.5, 0.5, 0.5], ["Al", "1d", 0, 0, 0.5], ["Al", "2g", 0, 0.5, 0.8778]], "relaxed_in": "r²SCAN", "starting_structure": "a calculated one from the Alexandria database"}, "values": {"mean_charges_e": {"Ba": 1.19, "Ag": -1.22, "Zn": -0.94, "Al": 0.41}, "charges_of_unlike_sites_e": {"Zn1": -0.7, "Zn2": -1.05, "Al1": 0.35, "Al2": 0.34, "Al3": 0.48}, "mean_basin_volumes_Å3": {"Ba": 26.5, "Ag": 27.3, "Zn": 24.3, "Al": 18.7}}, "ground_state": {"method": "r²SCAN", "program": "our DFT code", "energy_above_hull_meV_per_atom": 52, "magnetic_order": "none"}, "run_times": {"this_property": ["Our DFT code, r²SCAN single point with Bader charges (10 atoms, 384 k-points): 36 s on 4 vCPUs (AMD EPYC)."]}}